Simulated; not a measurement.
{"formula": "CdBeTe2", "space_group": "I-42d", "property": "lattice thermal conductivity", "of": {"temperature_K": 300}, "method": {"name": "the phonons' Boltzmann equation with three-phonon, four-phonon and isotope scattering, and wave-like tunnelling between branches, on forces from r²SCAN+rVV10", "program": "The DFT code, phono3py 4.13 and FourPhonon 1.3, with our own scripts for the force constants", "known_error": "In our test of r²SCAN near 300 K on 44 crystals that are bonded in three dimensions, it lay typically 13% above single crystals' measured values and 50% above polycrystals', and one in ten was off by a factor of 2."}, "notes": ["Cd and Be are ordered here on sites with like surroundings, over which a real sample may mix them at random. The conductivity is the ordered model's. Scattering by disorder is left out, so the disordered alloy's may be several times lower, above all where it mixes unlike masses.", "The conductivity is a mean over directions, for the perfect lattice as it is at 0 K, whether or not that survives to this temperature.", "The force constants were fitted to the forces in 140 randomly displaced supercells, with Born charges found by perturbation theory with r²SCAN.", "The strongest bonds set the cubic forces' share, which says little of a loosely held atom.", "The carriers' medians are weighted by the heat that each mode carries, and that of the free path needn't be the product of the other two. These medians follow whichever modes still carry the heat, so more scattering can raise them.", "Branches are counted from the lowest at each wavevector.", "The phonons' mesh has 1,210 wavevectors, and a listed mode's share of the heat is that of all its equivalent wavevectors together. The modes nearest Γ also stand for the longer waves that the mesh misses, so their shares, and those of the lowest frequencies, depend on the mesh.", "Tunnelling between branches is in the conductivity, and is left out of the shares of the heat and of the medians.", "The grains' walls are taken to scatter every phonon. The values by axis within one grain have the bulk crystal's tunnelling.", "Wavevectors q are in the reciprocal axes of the conventional cell.", "The values leave out spin–orbit coupling.", "The remaining notes are on the crystal's structure and ground state.", "The gap in r²SCAN+rVV10 is typically 20 to 30% too narrow, by our tests.", "With spin–orbit coupling a gap in r²SCAN+rVV10 is usually too narrow, so it needn't be nearer the real one than the gap without."], "structure": {"cell": {"a": 6.141, "c": 11.774}, "sites": [["Cd", "4a", 0, 0, 0], ["Be", "4b", 0, 0, 0.5], ["Te", "8d", 0.3002, 0.25, 0.125]], "relaxed_in": "r²SCAN+rVV10", "starting_structure": "a calculated one from the Alexandria database"}, "values": {"conductivity_W_per_m_K": 6.6, "conductivity_by_axis_W_per_m_K": {"a": 6.9, "b": 6.9, "c": 5.8}, "isotopically_pure_conductivity_W_per_m_K": 6.7, "conductivity_in_100_nm_grains_W_per_m_K": 2.9, "conductivity_by_axis_within_one_100_nm_grain_W_per_m_K": {"a": 3.2, "b": 3.2, "c": 2.3}, "frequency_below_which_heat_is_carried_in_100_nm_grains_cm-1": {"50%": 45, "90%": 127}, "percent_of_heat_by_the_lowest_three_branches_in_100_nm_grains": 53, "lattice_thermal_diffusivity_mm2_per_s": 4.8, "isochoric_heat_capacity_MJ_per_m3_K": 1.36, "heat_carriers": {"median_free_path_nm": 160, "median_speed_km_per_s": 1.9, "median_lifetime_ps": 83, "percent_of_heat_capacity_that_carries_half_the_heat": 0.66}, "frequency_below_which_heat_is_carried_cm-1": {"50%": 28, "90%": 96}, "percent_of_heat_by_frequency_cm-1": {"0 to 20": 30, "20 to 40": 40, "40 to 60": 14, "60 to 80": 4, "80 to 100": 3, "100 to 120": 3, "120 to 140": 3, "over 140": 3}, "percent_of_heat_by_branch": {"1": 29, "2": 24, "3": 23, "4": 3, "5": 6, "6": 3, "7 to 24": 13}, "modes_that_carry_the_most_heat": [{"branch": 3, "at": "q = (1/11, 0, 0)", "equivalent_wavevectors": 4, "frequency_cm-1": 18, "speed_km_per_s": 3.6, "lifetime_ps": 240, "percent_of_heat": 5.3}, {"branch": 3, "at": "q = (1/11, 0, 1/5)", "equivalent_wavevectors": 8, "frequency_cm-1": 28, "speed_km_per_s": 3.6, "lifetime_ps": 120, "percent_of_heat": 4.7}, {"branch": 2, "at": "q = (1/11, 0, 0)", "equivalent_wavevectors": 4, "frequency_cm-1": 11, "speed_km_per_s": 2.2, "lifetime_ps": 510, "percent_of_heat": 4.0}, {"branch": 3, "at": "q = (0, 0, 1/5)", "equivalent_wavevectors": 2, "frequency_cm-1": 19, "speed_km_per_s": 3.3, "lifetime_ps": 340, "percent_of_heat": 3.7}, {"branch": 1, "at": "q = (1/11, 0, 0)", "equivalent_wavevectors": 4, "frequency_cm-1": 11, "speed_km_per_s": 2.2, "lifetime_ps": 400, "percent_of_heat": 3.3}, {"branch": 1, "at": "q = (1/11, 0, 1/5)", "equivalent_wavevectors": 8, "frequency_cm-1": 12, "speed_km_per_s": 1.6, "lifetime_ps": 330, "percent_of_heat": 2.6}, {"branch": 3, "at": "q = (1/11, 1/11, 0)", "equivalent_wavevectors": 4, "frequency_cm-1": 27, "speed_km_per_s": 3.7, "lifetime_ps": 120, "percent_of_heat": 2.3}, {"branch": 1, "at": "q = (1/11, 1/11, 0)", "equivalent_wavevectors": 4, "frequency_cm-1": 12, "speed_km_per_s": 1.7, "lifetime_ps": 540, "percent_of_heat": 2.2}], "heat_capacity_weighted_anharmonic_linewidth_percent_of_frequency": 0.82, "cubic_forces_at_classical_thermal_displacements_percent_of_harmonic": 20, "four_phonon_percent_of_heat_carrying_phonons_scattering": 13, "tunnelling_percent_of_conductivity": 1}, "ground_state": {"method": "r²SCAN+rVV10", "program": "dft", "energy_above_hull_meV_per_atom": 18, "magnetic_order": "none"}, "notes_on_the_results": {"notes": ["The conductivity would be 16% higher without four-phonon scattering, and 1% lower in the relaxation-time approximation.", "Our own correction for the longest sound waves, which phono3py's mesh samples poorly, gives 15% of the conductivity.", "Tunnelling isn't calculated again for the mean values without four-phonon scattering, with one isotope of each element and in grains, but is held at 0.10 W/(m K).", "By the fitted force constants, the lowest optical mode at Γ is 48 cm⁻¹, moving the atoms mostly perpendicular to c, with 52% of its kinetic energy on Cd and 47% on Te; and the lowest mode of the waves that double the cell, at the zone-boundary point q = (0, 0, 1), is 39 cm⁻¹, moving the atoms mostly perpendicular to c, with 52% of its kinetic energy on Cd and 48% on Te. Under 40 cm⁻¹ the fit can be off by tens of cm⁻¹, and can hide a weak instability.", "A separate calculation of its harmonic spectrum, by frozen waves, found no imaginary mode at its own wavevectors."]}, "run_times": {"this_property": ["Drawing of randomly displaced supercells: 1 s on 4 vCPUs (AMD EPYC).", "r²SCAN+rVV10 single point, 128 runs: from 8 s (24 atoms, 12 k-points) to 26 s (40 atoms, 16 k-points) on 16 vCPUs, summing to 29 min.", "r²SCAN+rVV10 single point, 16 runs (24 atoms, 9 k-points): 18 to 25 s each on 4 vCPUs (AMD EPYC), summing to 5.8 min.", "r²SCAN DFPT permittivity and Born charges with their ground state (8 atoms, 75 k-points, further k-points of its own for the field's response): 21 s on 16 vCPUs (AMD EPYC).", "phono3py and FourPhonon, phonon Boltzmann transport with three-phonon scattering and randomly sampled four-phonon processes, after a fit of force constants to given forces (8 atoms, 1,210 three-phonon q-points): 3.0 min on 16 vCPUs (Intel Xeon).", "Together these used 9.1 vCPU-hours."]}}